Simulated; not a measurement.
{"material": "amorphous SiO₂/largely crystalline HfO₂ with an oxide layer of 75% P and 25% Pa", "family": "dipole layers between amorphous silica and largely crystalline hafnia", "design": {"dopant": "P", "codopant": "Pa", "share": 25}, "added_cations_1e14_per_cm2": {"P": 5.44, "Pa": 1.81}, "method": "Learned potentials made this structure. NEP89 quenched the two films, and PET-MAD relaxed them, and then, with every mass set to 25 u, melted the middle of the stack at 5000 K, held it at 3200 K for 4.5 ps, cooled it to 1400 K in 9 ps and then to 100 K, and relaxed it. r²SCAN at 500 eV (PAW, Γ point, dipole correction) then relaxed it for up to 12 steps, towards 0.12 eV/Å. Atoms tagged 0 stayed where the potentials put them, and those tagged 2 moved as one body. The undoped stacks' and crystalline oxides' values were calculated beforehand in the DFT code, with the same PAW files. A threshold shift is the vacuum step of a blank, which is the same stack with a layer of HfO₂, less this stack's. In trials with P alone, no chain of bonds joined the silica to the hafnia in 3 of 16 cells. The shift of such a cell is that of two separate faces with the oxide between them, and not of a bonded gate stack.", "check_against_measurements": "This method missed its check: for six elements, differences between mean shifts were 0.32 V off, where 0.25 was allowed and predicting no change gives 0.44. That supports a large change's direction, and not its size. The other quantities are unchecked. No measured shift was compared for P. No measured shift was compared for Pa.", "limits": "There is no silicon channel, gate metal or fixed charge, and the layer was put at the interface by hand. The potentials have no explicit long-range electrostatics. PET-MAD's energies favour large dipoles more than r²SCAN's do, so it probably exaggerates differences between layers. The slab's free faces can set its gap. The melt's height is fixed by an assumed volume for each oxide, which the added thickness mostly repeats.", "note": "This is one small glass. Its step scatters from glass to glass by 0.6 to 1.2 V, depending on the layer, so only the mean of many is a prediction. A state's shares are as the DFT code divides it among the atoms, and another division would give other shares.", "zero_of_the_shifts": "The blank only adds HfO₂ to HfO₂, which should shift nothing, yet its vacuum step lies 0.26 ± 0.05 V from that of the stack with no layer, for an unknown cause. So the zero of these shifts is unsure by about that much, and those from the blank were mostly more negative than the measured ones.", "threshold_shift_of_all_cells_V": {"mean": -0.594, "standard_error": 0.094, "cells": 126, "mean_from_the_stack_with_no_layer": -0.326}, "r2SCAN": {"vacuum_step_hafnia_less_silica_eV": -0.428, "slab_gap_eV": 1.932, "highest_filled_state_shares": {"O": 0.96, "Si": 0.0, "Hf": 0.04, "P": 0.0, "Pa": 0.0}, "lowest_empty_state_shares": {"O": 0.08, "Si": 0.0, "Hf": 0.0, "P": 0.0, "Pa": 0.92}, "threshold_shift_V": -0.548, "largest_force_left_eV_per_angstrom": 1.393, "dopants": {"P": {"effective_coordination_number": 3.89, "oxygen_bond_angstrom": 1.542, "share_of_its_oxygens_on_Si": 0.13, "share_of_its_oxygens_on_Hf": 0.61}, "Pa": {"effective_coordination_number": 4.66, "oxygen_bond_angstrom": 2.121, "share_of_its_oxygens_on_Si": 0.11, "share_of_its_oxygens_on_Hf": 0.56}}, "Si_O_Si_bridges": 46, "oxygens_on_one_Si": 5, "O_O_bonds": 0}, "structure_from_the_learned_potentials": {"cell_angstrom": [10.5, 10.5, 30.0], "elements": "O O O O O O Si O Si Si Si O O O O O Si Si Si O O O O O O Si Si Si O O O Si O O O O Si O O O O Si O O O O Si Si O O Si Si O O Si O O O O O Si Si Si Si O O O Si O O O Si O O Hf O O Hf O Hf O O O Hf O Hf O O O O Hf O Hf Hf Hf Hf O O O O O O Hf O O O Hf O Hf O O O O Hf O O Hf Hf O O O Hf O O Hf O Hf O O O Hf Hf O O O Hf Hf O O O O Hf O O P O O O O O O O O O P O P O P O Pa Pa P P O O O O O O O O", "tags": "1011100110110100010100100110001000010111100100001000111100111110010101012111221222212211122121112112112221111211222212122112211221112212211122211111111111111111111111111111", "positions_angstrom": [[7.797, 2.633, 9.659], [5.072, 6.774, 6.339], [5.979, 5.644, 9.496], [9.718, 6.515, 15.579], [10.046, 6.048, 12.046], [7.881, 7.636, 6.002], [1.552, 8.604, 6.345], [3.724, 6.62, 10.214], [4.392, 5.338, 9.542], [4.148, 9.952, 6.177], [7.345, 0.267, 11.264], [2.265, 8.375, 11.288], [2.979, 3.093, 6.247], [3.91, 1.986, 12.164], [3.766, 5.393, 8.069], [9.77, 1.144, 8.434], [4.413, 2.364, 6.478], [5.739, 8.635, 12.416], [8.202, 1.289, 8.838], [4.017, 4.039, 10.432], [1.189, 4.68, 7.828], [5.832, 3.13, 6.17], [4.584, 9.891, 12.488], [2.469, 7.542, 7.209], [9.342, 5.638, 5.281], [0.835, 6.038, 12.966], [4.425, 0.631, 11.458], [9.357, 4.074, 5.728], [6.7, 7.83, 8.194], [0.802, 9.751, 7.208], [0.769, 6.965, 9.706], [0.252, 5.694, 8.689], [4.373, 0.968, 5.63], [9.897, 6.681, 7.689], [2.63, 5.498, 5.746], [8.181, 6.664, 10.269], [3.447, 0.871, 8.631], [8.099, 1.552, 11.956], [0.65, 9.744, 9.698], [6.124, 3.345, 11.718], [8.392, 4.25, 11.666], [7.42, 2.819, 6.45], [1.883, 1.278, 8.448], [4.22, 4.355, 13.151], [0.444, 3.66, 5.64], [4.423, 2.023, 8.066], [1.805, 4.212, 6.372], [0.62, 0.262, 8.447], [7.182, 9.551, 12.26], [3.784, 10.035, 7.77], [9.432, 7.019, 6.149], [6.34, 7.835, 6.616], [5.89, 0.847, 10.83], [9.93, 4.779, 9.706], [6.709, 7.101, 9.691], [2.23, 5.882, 12.212], [8.34, 2.939, 5.042], [7.462, 1.465, 7.383], [5.998, 7.955, 10.877], [3.508, 0.401, 10.167], [4.539, 3.447, 11.87], [9.077, 5.468, 10.897], [3.18, 7.086, 11.617], [3.541, 6.37, 6.794], [8.438, 3.956, 7.126], [7.965, 10.481, 9.775], [2.795, 9.296, 5.472], [7.589, 2.931, 11.247], [5.598, 9.187, 6.052], [10.281, 8.684, 11.785], [0.24, 7.899, 5.605], [0.843, 8.393, 10.513], [7.796, 3.037, 22.94], [6.588, 7.754, 17.28], [0.736, 4.784, 18.427], [3.529, 6.451, 15.086], [7.796, 10.038, 22.941], [3.958, 1.283, 23.437], [3.318, 9.69, 18.928], [1.292, 6.532, 24.532], [7.84, 1.285, 24.897], [10.324, 6.534, 23.138], [10.323, 3.034, 23.14], [4.978, 2.69, 20.794], [2.587, 4.783, 24.908], [1.293, 3.032, 24.533], [4.329, 7.5, 12.676], [4.749, 2.893, 18.646], [6.571, 8.715, 19.806], [7.84, 4.785, 24.895], [6.547, 3.032, 24.527], [7.573, 10.446, 16.323], [9.21, 4.784, 23.425], [8.794, 3.155, 20.696], [4.615, 4.83, 14.978], [5.014, 8.648, 18.337], [0.146, 1.283, 24.953], [9.428, 4.934, 21.366], [1.513, 5.536, 20.218], [5.4, 1.282, 24.958], [4.353, 8.845, 16.381], [6.249, 1.112, 20.971], [1.293, 10.032, 24.533], [0.146, 4.784, 24.954], [2.546, 6.536, 22.951], [4.17, 4.681, 21.218], [3.27, 6.493, 20.686], [2.566, 3.898, 18.272], [2.591, 9.899, 20.903], [10.322, 10.032, 23.142], [9.933, 6.595, 18.948], [1.447, 8.151, 20.846], [5.071, 10.033, 23.145], [6.546, 6.532, 24.526], [2.587, 1.286, 24.91], [5.399, 8.282, 24.958], [0.446, 7.859, 17.247], [9.21, 1.283, 23.425], [9.076, 1.234, 21.28], [2.545, 3.037, 22.95], [7.797, 6.537, 22.94], [6.688, 4.061, 18.267], [9.742, 3.542, 19.067], [2.588, 8.285, 24.907], [3.959, 8.282, 23.436], [3.733, 1.228, 21.327], [7.976, 7.501, 18.969], [5.4, 4.783, 24.958], [7.839, 8.284, 24.895], [7.812, 4.744, 16.732], [10.484, 6.77, 20.894], [7.599, 10.288, 20.782], [0.145, 8.282, 24.955], [5.071, 3.033, 23.145], [6.878, 3.423, 20.181], [6.547, 10.032, 24.527], [9.21, 8.283, 23.425], [8.989, 8.194, 20.958], [3.924, 8.39, 21.347], [1.546, 8.636, 15.827], [5.071, 6.532, 23.144], [3.958, 4.782, 23.437], [2.545, 10.039, 22.951], [7.215, 5.767, 19.114], [7.175, 0.623, 17.685], [0.96, 9.496, 18.233], [3.695, 3.312, 16.108], [2.473, 0.745, 17.042], [1.275, 9.898, 13.515], [8.958, 8.321, 17.262], [5.785, 0.112, 18.034], [1.759, 0.83, 19.594], [1.534, 6.302, 17.443], [0.924, 7.508, 13.653], [7.391, 4.599, 15.276], [8.796, 4.413, 14.556], [0.193, 8.9, 13.294], [8.166, 0.2, 18.81], [10.084, 5.068, 15.301], [7.223, 2.151, 17.571], [7.664, 8.382, 15.536], [3.228, 8.519, 14.784], [3.886, 3.696, 17.581], [2.091, 0.069, 18.288], [0.03, 4.255, 16.465], [6.638, 5.88, 14.844], [6.388, 3.506, 15.008], [4.152, 6.993, 19.06], [6.125, 8.378, 14.055], [0.654, 4.943, 14.163], [9.41, 8.964, 14.121], [4.945, 4.865, 17.358]]}, "structure_after_r2SCAN": {"cell_angstrom": [10.5, 10.5, 30.0], "elements": "O O O O O O Si O Si Si Si O O O O O Si Si Si O O O O O O Si Si Si O O O Si O O O O Si O O O O Si O O O O Si Si O O Si Si O O Si O O O O O Si Si Si Si O O O Si O O O Si O O Hf O O Hf O Hf O O O Hf O Hf O O O O Hf O Hf Hf Hf Hf O O O O O O Hf O O O Hf O Hf O O O O Hf O O Hf Hf O O O Hf O O Hf O Hf O O O Hf Hf O O O Hf Hf O O O O Hf O O P O O O O O O O O O P O P O P O Pa Pa P P O O O O O O O O", "tags": "1011100110110100010100100110001000010111100100001000111100111110010101012111221222212211122121112112112221111211222212122112211221112212211122211111111111111111111111111111", "positions_angstrom": [[7.788, 2.63, 9.662], [5.072, 6.774, 6.339], [5.998, 5.66, 9.524], [10.296, 6.36, 15.688], [10.105, 5.935, 12.095], [7.881, 7.636, 6.002], [1.552, 8.604, 6.345], [3.77, 6.758, 10.102], [4.401, 5.402, 9.541], [4.148, 9.952, 6.177], [7.33, 0.283, 11.277], [2.269, 8.443, 11.232], [2.979, 3.093, 6.247], [3.879, 2.012, 12.124], [3.766, 5.393, 8.069], [9.77, 1.144, 8.434], [4.413, 2.364, 6.478], [5.723, 8.665, 12.383], [8.202, 1.289, 8.838], [3.986, 4.152, 10.483], [1.189, 4.68, 7.828], [5.832, 3.13, 6.17], [4.548, 9.911, 12.459], [2.469, 7.542, 7.209], [9.342, 5.638, 5.281], [0.959, 5.972, 12.921], [4.402, 0.651, 11.438], [9.357, 4.074, 5.728], [6.7, 7.83, 8.194], [0.802, 9.751, 7.208], [0.765, 6.967, 9.701], [0.252, 5.694, 8.689], [4.373, 0.968, 5.63], [9.897, 6.681, 7.689], [2.63, 5.498, 5.746], [8.205, 6.677, 10.316], [3.447, 0.871, 8.631], [8.057, 1.571, 11.977], [0.587, 9.743, 9.694], [6.094, 3.368, 11.702], [8.379, 4.246, 11.674], [7.42, 2.819, 6.45], [1.883, 1.278, 8.448], [4.219, 4.281, 13.244], [0.444, 3.66, 5.64], [4.423, 2.023, 8.066], [1.805, 4.212, 6.372], [0.62, 0.262, 8.447], [7.173, 9.576, 12.295], [3.784, 10.035, 7.77], [9.432, 7.019, 6.149], [6.34, 7.835, 6.616], [5.874, 0.847, 10.825], [9.924, 4.785, 9.705], [6.741, 7.116, 9.701], [2.297, 5.902, 12.054], [8.34, 2.939, 5.042], [7.462, 1.465, 7.383], [6.032, 8.032, 10.838], [3.491, 0.4, 10.156], [4.516, 3.479, 11.879], [9.095, 5.458, 10.927], [3.19, 7.157, 11.513], [3.541, 6.37, 6.794], [8.438, 3.956, 7.126], [7.962, 10.492, 9.794], [2.795, 9.296, 5.472], [7.562, 2.944, 11.246], [5.598, 9.187, 6.052], [10.282, 8.6, 11.8], [0.24, 7.899, 5.605], [0.822, 8.398, 10.508], [8.1, 3.098, 22.997], [6.728, 7.937, 17.38], [0.978, 4.706, 18.484], [4.046, 6.434, 15.197], [8.1, 10.099, 22.997], [4.262, 1.344, 23.494], [3.374, 9.9, 18.905], [1.596, 6.593, 24.589], [8.144, 1.346, 24.954], [10.628, 6.595, 23.195], [10.627, 3.095, 23.197], [5.248, 2.784, 20.897], [2.891, 4.844, 24.965], [1.596, 3.093, 24.59], [4.349, 7.499, 12.591], [5.061, 2.919, 18.778], [6.787, 8.854, 19.84], [8.143, 4.846, 24.952], [6.851, 3.093, 24.584], [7.697, 10.556, 16.384], [9.514, 4.844, 23.482], [9.006, 3.226, 20.792], [4.705, 4.598, 15.081], [5.162, 8.829, 18.438], [0.45, 1.344, 25.01], [9.7, 4.986, 21.419], [1.69, 5.536, 20.237], [5.704, 1.343, 25.015], [4.647, 9.033, 16.425], [6.545, 1.218, 21.088], [1.597, 10.093, 24.59], [0.45, 4.845, 25.011], [2.85, 6.597, 23.008], [4.411, 4.745, 21.267], [3.435, 6.576, 20.715], [2.87, 3.916, 18.436], [2.907, 9.959, 20.995], [10.626, 10.093, 23.198], [10.135, 6.712, 18.931], [1.757, 8.087, 20.89], [5.374, 10.094, 23.202], [6.85, 6.592, 24.583], [2.891, 1.347, 24.966], [5.703, 8.342, 25.015], [0.609, 7.71, 17.144], [9.514, 1.344, 23.482], [9.343, 1.312, 21.337], [2.849, 3.098, 23.006], [8.101, 6.598, 22.997], [7.049, 4.173, 18.348], [9.735, 3.706, 19.046], [2.891, 8.346, 24.964], [4.263, 8.343, 23.492], [3.974, 1.268, 21.324], [8.192, 7.645, 18.945], [5.704, 4.843, 25.015], [8.143, 8.345, 24.951], [8.099, 4.93, 16.785], [10.678, 6.839, 20.876], [7.873, 10.361, 20.853], [0.449, 8.342, 25.012], [5.375, 3.094, 23.202], [7.114, 3.563, 20.273], [6.851, 10.092, 24.584], [9.514, 8.344, 23.481], [9.224, 8.32, 20.943], [4.211, 8.433, 21.387], [1.967, 8.436, 15.844], [5.375, 6.593, 23.2], [4.262, 4.843, 23.493], [2.849, 10.1, 23.008], [7.414, 5.93, 19.15], [7.347, 0.76, 17.743], [1.056, 9.39, 18.109], [3.928, 3.167, 16.289], [2.071, 1.189, 17.533], [1.195, 9.906, 13.546], [9.111, 8.23, 17.088], [5.952, 0.3, 18.141], [1.505, 0.453, 19.94], [1.737, 6.2, 17.518], [1.032, 7.448, 13.608], [7.838, 5.001, 15.288], [9.19, 4.393, 14.659], [0.237, 8.817, 13.311], [8.357, 0.346, 18.843], [10.56, 4.918, 15.334], [7.423, 2.278, 17.54], [7.673, 8.525, 15.538], [3.64, 8.457, 14.807], [4.173, 3.669, 17.742], [1.951, 0.092, 18.488], [0.497, 4.026, 16.448], [7.518, 6.424, 14.802], [6.681, 4.069, 14.877], [4.284, 7.147, 19.07], [5.964, 8.497, 14.057], [1.027, 4.825, 14.1], [9.446, 8.763, 14.15], [5.211, 4.826, 17.391]]}, "run_times": ["melt and quench of 2 cells with the learned potential PET-MAD, 64 runs (172 atoms): 2,131 to 17,304 s each on 4 vCPUs (AMD EPYC, Intel Xeon).", "r²SCAN relaxation, 128 runs (172 atoms): 285 to 2,963 s each on 16 vCPUs (AMD EPYC, Intel Xeon).", "HSE06 single point, 4 runs (172 atoms): 396 to 627 s each on 16 vCPUs (AMD EPYC)."]}